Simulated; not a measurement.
{"formula": "Sr2AlSbS5", "space_group": "Cmc2_1", "property": "electric field gradients and quadrupole couplings", "method": {"name": "r²SCAN", "program": "dft", "known_error": "In our tests on 74 crystals, 83 quadrupole couplings of various elements lay typically 10% from the measured ones, and within 25% four times in five, though small ones can be far off."}, "notes": ["The gradients are for atoms at rest. Vzz is the tensor's principal value of largest size. A coupling is the size of eQVzz/h, for the isotope's tabulated quadrupole moment Q (Stone, IAEA, INDC(NDS)-0833, 2021). A site's number counts its element's sites in the structure's order.", "Spin–orbit coupling is left out, which can move the gradients at and beside Sb. In our tests it moved some heavy elements' by next to nothing, and Bi's in Bi₂Se₃ by over half.", "The remaining notes are on the crystal's structure and ground state.", "The gap in r²SCAN is typically 20 to 30% too narrow, by our tests."], "caution": "Some of these results are doubtful; see the notes after them.", "values": {"sites": {"Sr1": {"Vzz_1e21_V_per_m2": -4.52, "asymmetry": 0.08, "isotope": "87Sr", "quadrupole_coupling_size_MHz": 33.3, "highest_NQR_line_MHz": 5.55}, "Sr2": {"Vzz_1e21_V_per_m2": -2.03, "asymmetry": 0.95, "isotope": "87Sr", "quadrupole_coupling_size_MHz": 15.0, "highest_NQR_line_MHz": 2.3}, "Al": {"Vzz_1e21_V_per_m2": -1.19, "asymmetry": 0.44, "isotope": "27Al", "quadrupole_coupling_size_MHz": 4.23, "highest_NQR_line_MHz": 1.23}, "Sb": {"Vzz_1e21_V_per_m2": -17.5, "asymmetry": 0.06, "Vzz_axis": "along b (towards a neighbouring S)", "isotope": "121Sb", "quadrupole_coupling_size_MHz": 229, "highest_NQR_line_MHz": 68.8}, "S1": {"Vzz_1e21_V_per_m2": 8.18, "asymmetry": 0.44, "isotope": "33S", "quadrupole_coupling_size_MHz": 13.7, "highest_NQR_line_MHz": 7.08}, "S2": {"Vzz_1e21_V_per_m2": -9.18, "asymmetry": 0.31, "isotope": "33S", "quadrupole_coupling_size_MHz": 15.4, "highest_NQR_line_MHz": 7.83}, "S3": {"Vzz_1e21_V_per_m2": -1.69, "asymmetry": 0.77, "isotope": "33S", "quadrupole_coupling_size_MHz": 2.84, "highest_NQR_line_MHz": 1.55}, "S4": {"Vzz_1e21_V_per_m2": 12.2, "asymmetry": 0.25, "isotope": "33S", "quadrupole_coupling_size_MHz": 20.5, "highest_NQR_line_MHz": 10.4}, "S5": {"Vzz_1e21_V_per_m2": 3.79, "asymmetry": 0.69, "isotope": "33S", "quadrupole_coupling_size_MHz": 6.36, "highest_NQR_line_MHz": 3.42}}}, "structure": {"cell": {"a": 3.947, "b": 17.549, "c": 12.576}, "sites": [["Sr", "4a", 0, 0.1116, 0], ["Sr", "4a", 0, 0.1286, 0.3516], ["Al", "4a", 0, 0.4531, 0.2649], ["Sb", "4a", 0, 0.2018, 0.6432], ["S", "4a", 0, 0.0147, 0.6783], ["S", "4a", 0, 0.2842, 0.9982], ["S", "4a", 0, 0.3272, 0.3044], ["S", "4a", 0, 0.3403, 0.6734], ["S", "4a", 0, 0.4911, 0.9226]], "relaxed_in": "r²SCAN", "starting_structure": "a calculated one from the Alexandria database"}, "ground_state": {"method": "r²SCAN", "program": "dft", "energy_above_hull_meV_per_atom": 34, "magnetic_order": "none"}, "notes_on_the_results": {"notes": ["Among the atoms of Sb, Vzz lies along 2 different directions.", "By Löwdin's projections, Sb's p orbital along the axis of Vzz holds 0.80 electrons, and the two across it 0.73 each on average. These counts move charge from anions to cations, so they compare only between sites with like neighbours, and to about 0.03 electron. In our tests an imbalance of under 0.2 electron followed the gradient poorly.", "Where the asymmetry is near 1, Vzz's sign and axis say little."]}, "run_times": {"this_property": ["r²SCAN single point with electric field gradients (18 atoms, 120 k-points): 29 s on 4 vCPUs (AMD EPYC).", "r²SCAN single point (18 atoms, 120 k-points): 44 s on 4 vCPUs (AMD EPYC).", "Together these used 4.9 vCPU-minutes."]}}